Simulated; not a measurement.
{"material": "Ti(0001) on HfO₂(110) (polar orthorhombic hafnia structure)", "family": "metal films on ceramics with which they would react", "design": {"metal": "Ti(0001)", "substrate": "o-HfO2(110)"}, "interface": "Ti(0001) on HfO₂(110) (polar orthorhombic hafnia structure)", "metal_structure": "hcp", "model": "A clean film on a clean face, at 0 K. It is strained to a common cell with at least six of its atoms to a layer, and never to a smaller one or a multiple of that, even where the two lattices match, so it usually meets the face at many different sites. The work of adhesion is the work to part them, or twice the metal's surface energy if that is less. The contact angle follows from it by the Young–Dupré equation.", "method": "r²SCAN+rVV10 with PAW at 450 eV, in the DFT code. The learned potential PET-MAD searched for the face's reconstruction and the film's placing, and DFT relaxed the lowest that it found, with the ceramic's lower half held and the film's outer layers rigid. There is no dipole correction. Each material's crystal and surface energy, and an insulator's band edges, were calculated once beforehand, and aren't among this design's timed runs.", "check_against_measurements": {"summary": "This method failed its check. On 45 pairs that would react, changes in the work of adhesion were 1.3 J/m² from those of liquid drops, mostly read at second hand, where 0.45 was allowed and predicting none gives 0.94. Under half of the large changes had the right sign. The drops' works were divided by 0.78, for temperature. A real drop lies on the products of its reaction, while this film lies on the unreacted crystal. The angle was not scored, and the height and any barrier are unchecked.", "properties": {}}, "work_of_adhesion_J_per_m2": 2.66, "work_to_part_J_per_m2": 2.66, "work_to_part_before_sides_relax_J_per_m2": 4.23, "work_to_part_by_PET_MAD_J_per_m2": 2.48, "given_back_as_sides_relax_J_per_m2": {"film": 0.43, "ceramic": 1.13}, "contact_angle_degrees": 84, "metal_surface_energy_J_per_m2": 2.4, "ceramic_surface_energy_mean_of_both_faces_J_per_m2": 2.02, "first_layer_above_highest_ceramic_atom_angstrom": 1.52, "first_layer_to_nearest_ceramic_atom": {"Ti–O": {"least_angstrom": 1.89, "mean_angstrom": 2.44, "film_atoms": 10, "film_atoms_near_the_least": 4, "near_means_within_angstrom": 0.35}, "Ti–Hf": {"least_angstrom": 2.75, "mean_angstrom": 3.01, "film_atoms": 10, "film_atoms_near_the_least": 8, "near_means_within_angstrom": 0.35}}, "in_the_top_angstrom_of_a_cell_of_the_bare_face": "4 O and 2 Hf", "area_angstrom2": 73.1, "film_principal_strains": [-0.0053, -0.0098], "angle_as_laid_between_film_shortest_in_plane_bond_and_face_shortest_repeat_degrees": 29.9, "k_mesh": [5, 2, 1], "electron_barrier_with_HSE06_edges_eV": 1.66, "ceramic_HSE06_gap_on_its_mesh_eV": 6.14, "barrier_range_over_the_middle_atoms_eV": 0.83, "barrier_definition": "The bulk's HSE06 conduction edge, lined up on the electrostatic potential at the slab's middle atoms, less the slab's r²SCAN+rVV10 Fermi level. The range is the span of those atoms' line-ups. That span is between single sites of a thin, relaxed slab, and isn't the mean's error. In 173 test designs the innermost atoms alone moved the mean by at most about 0.25 eV.", "bulk_HSE06_and_r2SCAN_edges_seconds_on_16_CPUs": 103, "crystals": ["HfO₂ is indexed in Pca21, with a = 5.230 Å, b = 5.018 Å, c = 5.045 Å, as DFT relaxed it. It started from the Materials Project's entry mp-685097, which PET-MAD relaxed first."], "structure_relaxed_by_PET_MAD": {"cell_angstrom": [[0.0, 5.045, 0.0], [-14.496, 0.0, 0.0], [0.0, 0.0, 29.474]], "elements": ["O", "O", "O", "O", "O", "O", "Hf", "Hf", "Hf", "Hf", "O", "O", "O", "O", "Hf", "Hf", "Hf", "Hf", "O", "O", "O", "O", "O", "O", "O", "O", "O", "O", "O", "O", "Hf", "Hf", "Hf", "Hf", "O", "O", "O", "O", "Hf", "Hf", "Hf", "Hf", "O", "O", "O", "O", "O", "O", "O", "O", "O", "O", "O", "O", "Hf", "Hf", "Hf", "Hf", "O", "O", "O", "O", "Hf", "Hf", "Hf", "Hf", "O", "O", "O", "O", "O", "O", "Ti", "Ti", "Ti", "Ti", "Ti", "Ti", "Ti", "Ti", "Ti", "Ti", "Ti", "Ti", "Ti", "Ti", "Ti", "Ti", "Ti", "Ti", "Ti", "Ti", "Ti", "Ti", "Ti", "Ti", "Ti", "Ti", "Ti", "Ti", "Ti", "Ti", "Ti", "Ti", "Ti", "Ti", "Ti", "Ti", "Ti", "Ti", "Ti", "Ti"], "positions_angstrom": [[-2.454, 1.201, 5.5], [-9.702, 1.201, 5.5], [-6.848, 3.395, 5.515], [-14.096, 3.395, 5.515], [-2.361, 3.814, 5.672], [-9.609, 3.814, 5.672], [-4.039, 0.007, 5.947], [-11.287, 0.007, 5.947], [-0.706, 4.972, 5.973], [-7.954, 4.972, 5.973], [-5.944, 0.827, 6.04], [-13.192, 0.827, 6.04], [-4.441, 3.233, 6.796], [-11.689, 3.233, 6.796], [-2.484, 2.509, 7.228], [-9.733, 2.509, 7.228], [-6.286, 2.542, 7.247], [-13.534, 2.542, 7.247], [-0.796, 1.267, 7.596], [-8.044, 1.267, 7.596], [-3.631, 0.718, 7.706], [-10.879, 0.718, 7.706], [-0.757, 3.81, 7.702], [-8.005, 3.81, 7.702], [-5.897, 1.255, 9.059], [-13.146, 1.255, 9.059], [-3.083, 3.217, 9.101], [-10.331, 3.217, 9.101], [-5.81, 3.787, 9.154], [-13.059, 3.787, 9.154], [-0.362, 0.016, 9.394], [-7.61, 0.016, 9.394], [-4.152, 5.023, 9.566], [-11.4, 5.023, 9.566], [-2.184, 0.693, 9.977], [-9.432, 0.693, 9.977], [-0.684, 3.242, 10.454], [-7.91, 3.234, 10.465], [-5.983, 2.524, 10.858], [-13.236, 2.524, 10.834], [-2.474, 2.496, 10.992], [-9.736, 2.512, 10.974], [-4.32, 1.25, 11.234], [-11.6, 1.233, 11.253], [-7.01, 0.726, 11.313], [-14.346, 0.753, 11.349], [-4.185, 3.762, 11.35], [-11.486, 3.743, 11.3], [-2.238, 1.268, 12.837], [-9.39, 1.226, 12.641], [-6.465, 3.268, 12.794], [-13.854, 3.252, 12.748], [-2.018, 3.809, 12.87], [-9.258, 3.766, 12.743], [-3.86, -0.034, 12.957], [-11.056, -0.051, 12.937], [-0.354, 5.062, 13.137], [-7.586, 4.981, 13.054], [-5.506, 0.74, 13.762], [-12.875, 0.573, 13.734], [-4.158, 3.474, 14.396], [-11.366, 3.103, 13.953], [-2.137, 2.565, 14.575], [-9.48, 2.413, 14.434], [-6.071, 2.517, 14.761], [-13.166, 2.46, 14.518], [-0.5, 1.28, 14.895], [-7.748, 1.18, 14.675], [-3.136, 0.926, 15.449], [-10.38, 0.519, 14.816], [-0.357, 3.786, 15.268], [-7.914, 3.671, 15.119], [-1.715, 4.856, 16.594], [-0.239, 7.411, 16.959], [-4.461, 4.663, 16.295], [-3.252, 7.292, 17.133], [-7.261, 5.201, 16.409], [-5.926, 7.458, 17.569], [-10.447, 5.274, 16.652], [-8.678, 8.014, 17.167], [-13.381, 4.851, 16.713], [-11.694, 7.705, 17.177], [-3.172, 5.511, 19.123], [-1.638, 8.134, 19.285], [-5.984, 5.316, 19.133], [-4.442, 8.081, 19.489], [-8.806, 5.655, 18.934], [-7.586, 8.15, 19.523], [-11.911, 5.602, 19.136], [-10.348, 8.155, 19.371], [-0.304, 5.58, 19.062], [-13.294, 8.178, 19.268], [-1.675, 4.72, 21.66], [-0.225, 7.242, 21.66], [-4.574, 4.72, 21.66], [-3.125, 7.242, 21.66], [-7.474, 4.72, 21.66], [-6.024, 7.242, 21.66], [-10.373, 4.72, 21.66], [-8.923, 7.242, 21.66], [-13.272, 4.72, 21.66], [-11.823, 7.242, 21.66], [-3.125, 5.56, 23.974], [-1.675, 8.083, 23.974], [-6.024, 5.56, 23.974], [-4.574, 8.083, 23.974], [-8.923, 5.56, 23.974], [-7.474, 8.083, 23.974], [-11.823, 5.56, 23.974], [-10.373, 8.083, 23.974], [-0.225, 5.56, 23.974], [-13.272, 8.083, 23.974]]}, "structure_relaxed_by_DFT": {"cell_angstrom": [[0.0, 5.045, 0.0], [-14.496, 0.0, 0.0], [0.0, 0.0, 29.474]], "elements": ["O", "O", "O", "O", "O", "O", "Hf", "Hf", "Hf", "Hf", "O", "O", "O", "O", "Hf", "Hf", "Hf", "Hf", "O", "O", "O", "O", "O", "O", "O", "O", "O", "O", "O", "O", "Hf", "Hf", "Hf", "Hf", "O", "O", "O", "O", "Hf", "Hf", "Hf", "Hf", "O", "O", "O", "O", "O", "O", "O", "O", "O", "O", "O", "O", "Hf", "Hf", "Hf", "Hf", "O", "O", "O", "O", "Hf", "Hf", "Hf", "Hf", "O", "O", "O", "O", "O", "O", "Ti", "Ti", "Ti", "Ti", "Ti", "Ti", "Ti", "Ti", "Ti", "Ti", "Ti", "Ti", "Ti", "Ti", "Ti", "Ti", "Ti", "Ti", "Ti", "Ti", "Ti", "Ti", "Ti", "Ti", "Ti", "Ti", "Ti", "Ti", "Ti", "Ti", "Ti", "Ti", "Ti", "Ti", "Ti", "Ti", "Ti", "Ti", "Ti", "Ti"], "positions_angstrom": [[-2.454, 1.201, 5.5], [-9.702, 1.201, 5.5], [-6.848, 3.395, 5.515], [-14.096, 3.395, 5.515], [-2.361, 3.814, 5.672], [-9.609, 3.814, 5.672], [-4.039, 0.007, 5.947], [-11.287, 0.007, 5.947], [-0.706, 4.972, 5.973], [-7.954, 4.972, 5.973], [-5.944, 0.827, 6.04], [-13.192, 0.827, 6.04], [-4.441, 3.233, 6.796], [-11.689, 3.233, 6.796], [-2.484, 2.509, 7.228], [-9.733, 2.509, 7.228], [-6.286, 2.542, 7.247], [-13.534, 2.542, 7.247], [-0.796, 1.267, 7.596], [-8.044, 1.267, 7.596], [-3.631, 0.718, 7.706], [-10.879, 0.718, 7.706], [-0.757, 3.81, 7.702], [-8.005, 3.81, 7.702], [-5.897, 1.255, 9.059], [-13.146, 1.255, 9.059], [-3.083, 3.217, 9.101], [-10.331, 3.217, 9.101], [-5.81, 3.787, 9.154], [-13.059, 3.787, 9.154], [-0.362, 0.016, 9.394], [-7.61, 0.016, 9.394], [-4.152, 5.023, 9.566], [-11.4, 5.023, 9.566], [-2.184, 0.693, 9.977], [-9.432, 0.693, 9.977], [-0.686, 3.223, 10.407], [-7.912, 3.196, 10.398], [-5.989, 2.522, 10.88], [-13.24, 2.528, 10.86], [-2.471, 2.508, 11.02], [-9.736, 2.514, 10.993], [-4.319, 1.264, 11.216], [-11.59, 1.246, 11.225], [-6.986, 0.684, 11.294], [-14.331, 0.739, 11.327], [-4.176, 3.78, 11.351], [-11.478, 3.758, 11.262], [-2.234, 1.288, 12.789], [-9.358, 1.203, 12.604], [-6.479, 3.232, 12.759], [-13.823, 3.268, 12.72], [-1.989, 3.827, 12.838], [-9.218, 3.743, 12.693], [-3.846, -0.014, 12.986], [-11.044, -0.064, 12.927], [-0.319, 5.066, 13.172], [-7.585, 4.966, 13.071], [-5.52, 0.71, 13.745], [-12.83, 0.568, 13.688], [-4.146, 3.434, 14.31], [-11.323, 3.018, 13.775], [-2.118, 2.573, 14.539], [-9.484, 2.394, 14.419], [-6.078, 2.508, 14.768], [-13.104, 2.483, 14.516], [-0.443, 1.399, 14.724], [-7.759, 1.183, 14.66], [-3.064, 0.815, 15.344], [-10.322, 0.441, 14.763], [-0.383, 3.854, 15.236], [-7.902, 3.694, 15.046], [-1.812, 4.616, 16.841], [-0.197, 7.315, 16.912], [-4.432, 4.54, 16.227], [-3.292, 7.12, 17.036], [-7.228, 5.207, 16.403], [-5.941, 7.475, 17.514], [-10.527, 5.092, 16.6], [-8.707, 8.023, 17.147], [-13.34, 4.722, 16.831], [-11.748, 7.49, 17.177], [-3.208, 5.505, 19.175], [-1.652, 8.011, 19.209], [-6.01, 5.323, 19.154], [-4.411, 8.092, 19.359], [-8.86, 5.608, 18.89], [-7.574, 8.085, 19.468], [-11.868, 5.477, 19.129], [-10.303, 8.111, 19.33], [-0.265, 5.544, 19.066], [-13.318, 8.095, 19.239], [-1.658, 4.673, 21.606], [-0.208, 7.196, 21.606], [-4.557, 4.673, 21.606], [-3.107, 7.196, 21.606], [-7.456, 4.673, 21.606], [-6.007, 7.196, 21.606], [-10.356, 4.673, 21.606], [-8.906, 7.196, 21.606], [-13.255, 4.673, 21.606], [-11.805, 7.196, 21.606], [-3.107, 5.514, 23.919], [-1.658, 8.036, 23.919], [-6.007, 5.514, 23.919], [-4.557, 8.036, 23.919], [-8.906, 5.514, 23.919], [-7.456, 8.036, 23.919], [-11.805, 5.514, 23.919], [-10.356, 8.036, 23.919], [-0.208, 5.514, 23.919], [-13.255, 8.036, 23.919]]}, "notes_on_the_results": {"warnings": ["The ceramic's top, from which the height is taken, is at its highest O, and 0.46 Å above the bare face's. Of the atoms in its outer 1 Å, 3 of 8 O have risen by 0.16 to 0.48 Å, 2 of 4 Hf have risen by 0.13 to 0.33 Å and 2 of 8 O have sunk by 0.10 to 0.57 Å. The rest have kept their heights within 0.1 Å.", "By PET-MAD's energies of known phases, these two would react, by 0.09 eV an atom. This is their contact before any new phase has grown."]}, "run_times": ["search of a film's placings with PET-MAD (112 atoms): 171 s on 16 vCPUs (AMD EPYC).", "r²SCAN+rVV10 relaxation of a slab, 5 runs (40 to 112 atoms): 36 to 1,166 s each on 16 vCPUs (Intel Xeon).", "r²SCAN+rVV10 levels of a slab (112 atoms): 167 s on 16 vCPUs (Intel Xeon)."]}